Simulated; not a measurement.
{"material": "amorphous C₉₅B₅ at 3.021 g/cm³", "nominal_atomic_percent": {"B": 5.0, "C": 95.0}, "how_its_cells_were_made": "Learned potentials (NEPs) cooled 6 melts of about 98 atoms (starting temperature 5200 to 5800 K) at 50 to 810 K/ps, at the stated density. Of several coolings of each, the amorphous one of lowest energy was annealed by the learned potential PET-MAD. The amorphous ones were 4 from NEP89. VASP, in r²SCAN+rVV10 without spin, then relaxed each glass's atoms at 0 K. Springs hindered gas molecules from forming while it was hot. The density is an input. So fast a quench leaves far more dangling bonds than a real film has, and the composition may really crystallise or unmix.", "cell": "Number 1 of 4. One cell's values scatter about the glass's.", "atoms_in_the_cell": {"B": 4, "C": 93}, "structure": {"method": "A learned potential's quench, last relaxed in r²SCAN+rVV10 by our DFT code.", "cubic_cell_side_angstrom": 8.608, "positions_angstrom": {"B": [[0.29, 6.3, 4.98], [4.9, 7.3, 0.18], [7.04, 0.83, 8.46], [1.52, 4.31, 6.56]], "C": [[3.26, 4.37, 3.67], [3.56, 1.8, 5.76], [1.39, 8.35, 1.52], [5.65, 4.87, 1.14], [4.77, 5.67, 2.12], [3.26, 5.2, 2.35], [7.12, 2.36, 4.64], [8.16, 5.46, 2.75], [7.3, 7.69, 1.93], [4.52, 0.14, 8.48], [4.49, 5.36, 5.78], [2.73, 4.62, 1.13], [3.99, 7.96, 6.22], [1.34, 7.5, 0.32], [4.97, 2.62, 1.09], [1.76, 7.77, 2.68], [7.36, 6.69, 7.22], [6.78, 7.52, 3.18], [5.62, 3.87, 3.35], [2.31, 0.07, 3.74], [1.64, 1.04, 5.99], [5.58, 1.06, 7.82], [4.03, 8.0, 2.14], [4.24, 4.01, 6.42], [5.41, 5.39, 3.44], [1.04, 1.15, 1.58], [3.26, 6.75, 4.22], [3.42, 4.63, 8.55], [0.06, 6.0, 7.46], [5.34, 3.74, 7.51], [4.12, 0.5, 1.27], [6.69, 8.46, 5.56], [1.38, 1.96, 2.64], [7.84, 3.76, 6.36], [3.72, 8.07, 3.56], [2.96, 3.97, 7.31], [5.23, 2.47, 8.31], [2.41, 1.54, 3.6], [4.67, 6.98, 1.59], [4.29, 1.7, 1.85], [7.0, 5.4, 0.64], [2.28, 7.58, 7.82], [6.98, 1.28, 3.66], [4.46, 0.59, 5.54], [1.63, 2.77, 0.21], [6.56, 6.27, 8.18], [0.48, 1.9, 0.38], [6.56, 6.98, 5.99], [2.21, 2.05, 5.02], [5.75, 0.96, 6.26], [0.42, 7.86, 5.1], [4.88, 4.86, 8.44], [5.99, 2.38, 5.69], [5.0, 6.6, 6.42], [3.35, 8.59, 7.53], [5.16, 6.21, 7.84], [7.25, 5.98, 5.05], [7.01, 3.68, 4.04], [5.81, 3.56, 1.84], [1.62, 4.17, 3.87], [8.47, 2.64, 5.58], [8.15, 0.12, 5.64], [7.97, 6.3, 1.41], [0.4, 6.53, 0.28], [1.34, 3.32, 5.19], [1.79, 8.38, 5.15], [7.24, 2.92, 1.86], [4.01, 1.82, 3.3], [8.03, 3.87, 2.82], [4.5, 2.91, 5.42], [2.14, 6.79, 6.71], [1.08, 5.95, 6.4], [2.75, 1.37, 7.0], [0.17, 1.29, 6.35], [7.15, 1.49, 2.34], [2.18, 6.38, 3.12], [7.95, 4.18, 0.07], [6.29, 0.04, 4.05], [6.44, 3.56, 6.5], [7.96, 2.95, 0.62], [4.33, 3.2, 3.9], [6.83, 6.11, 3.61], [1.0, 3.41, 2.65], [7.16, 0.41, 1.38], [1.62, 3.79, 1.23], [2.82, 7.35, 5.56], [7.04, 4.53, 5.33], [8.59, 4.46, 7.43], [4.11, 5.5, 4.4], [8.35, 1.26, 7.83], [2.51, 2.61, 7.8], [0.94, 5.59, 3.67], [4.7, 0.47, 4.08]]}}, "density": {"method": "It's an input.", "g_per_cm3": 3.02}, "pressure": {"method": "The static pressure at that density, in r²SCAN+rVV10 by our DFT code.", "known_error": "It was within 1.5 GPa of VASP's in 19 films. It depends on the quench, and isn't a prediction of a deposited film's stress.", "gpa": 7.1}, "thermal_conductivity": {"method": "Calculated by the harmonic theory of Allen and Feldman, in r²SCAN+rVV10 without spin, by our plane-wave PAW DFT code. That relaxed the cell's atoms again at its volume, to 0.003 eV/Å, and found its force constants by perturbation theory, at 500 eV and the k-point (¼, ¼, ¼). They were interpolated to 4×4×4 wavevectors. The long-ranged forces of the Born charges are left out in this cell, where the filled and empty levels at that k-point, which may be a defect's, lie within 0.5 eV, and the levels there are smeared by 0.05 eV. A mode's diffusivity sums its couplings to the others by the heat flux, and we gave that sum's delta function a Gaussian's standard deviation of 3.1 meV, which is four spacings of the lower half of the modes. The modes have Bose–Einstein statistics, and the structure is frozen at every temperature. Anharmonicity, the long free paths of sound waves, any electrons' heat and a film's interfaces are left out.", "known_error": "It failed its check, and can read far too low. For 17 films of silicon nitride, silicon and carbon at room temperature, it gave a median 0.7 of the measured value, and 0.4 to 1.0 for eight in ten. It told them apart no better than one constant does. Hydrogenated silicon came out at a third of the measured value, and a bulk diamond-like carbon at under a tenth. Three carbon films read 0.8 to 1.5 at room temperature, and 0.4 to 0.9 at 100 K.", "cautions": ["Some of these results are doubtful; see the notes after them."], "at_300_k_w_per_m_k": 2.21, "along_x_y_and_z_at_300_k_w_per_m_k": [1.7, 2.33, 2.62], "by_temperature_w_per_m_k": {"100 K": 0.444, "150 K": 0.891, "200 K": 1.37, "250 K": 1.82, "300 K": 2.21, "400 K": 2.81, "500 K": 3.21, "600 K": 3.48}, "notes_on_the_results": {"cautions": ["In this cell, halving or doubling the Gaussian changes the value at 300 K by 15%.", "In this cell, halving or doubling the Gaussian changes the value at 100 K by 47%."]}}, "notes_on_the_results": {"remarks": ["2 of the 6 melts ended with crystallites or stacked layers, and are left out."]}, "run_times": ["r²SCAN+rVV10 relaxation, perturbation theory and Allen–Feldman sums in our DFT code (97 atoms): 228 s on 16 vCPUs (AMD EPYC)."]}